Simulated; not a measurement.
{"formula": "C4H14Cl2N2O", "space_group": "C2/c", "property": "electric field gradients and quadrupole couplings", "method": {"name": "r²SCAN+rVV10", "program": "dft", "known_error": "In our tests on 74 crystals, 83 quadrupole couplings of various elements lay typically 10% from the measured ones, and within 25% four times in five, though small ones can be far off."}, "notes": ["The gradients are for atoms at rest. Vzz is the tensor's principal value of largest size. A coupling is the size of eQVzz/h, for the isotope's tabulated quadrupole moment Q (Stone, IAEA, INDC(NDS)-0833, 2021). A site's number counts its element's sites in the structure's order.", "Our tests had no ²H, and no ¹⁴N in a molecule. Where water or a CH₃, NH₃ or NH₄ group turns, a measured coupling is an average, and can be far smaller.", "The remaining notes are on the crystal's structure and ground state.", "In a crystal of molecules, the gap in r²SCAN+rVV10 was typically 35 to 45% narrower than by G₀W₀ in our tests."], "caution": "Some of these results are doubtful; see the notes after them.", "structure": {"cell": {"a": 10.274, "b": 6.029, "c": 13.251, "beta": 104.65}, "sites": [["C", "8f", 0.0192, 0.2268, 0.4748], ["C", "8f", 0.1195, 0.1089, 0.5611], ["H", "8f", 0.0191, -0.0023, 0.3575], ["H", "8f", 0.059, 0.3078, 0.9961], ["H", "8f", 0.0762, 0.4624, 0.7664], ["H", "8f", 0.0686, 0.3482, 0.4364], ["H", "8f", 0.1217, 0.1533, 0.1618], ["H", "8f", 0.1659, 0.2247, 0.6229], ["H", "8f", 0.1971, 0.0265, 0.5316], ["O", "4e", 0, 0.4363, 0.25], ["N", "8f", 0.0507, 0.0676, 0.1066], ["Cl", "8f", 0.1953, 0.1358, 0.8316]], "relaxed_in": "r²SCAN+rVV10", "starting_structure": "a measured one from the Crystallography Open Database"}, "values": {"sites": {"C1": {"Vzz_1e21_V_per_m2": 3.55, "asymmetry": 0.31}, "C2": {"Vzz_1e21_V_per_m2": 3.7, "asymmetry": 0.42}, "H1": {"Vzz_1e21_V_per_m2": 2.41, "asymmetry": 0.03, "isotope": "2H", "quadrupole_coupling_size_MHz": 0.166, "highest_NQR_line_MHz": 0.126}, "H2": {"Vzz_1e21_V_per_m2": 2.66, "asymmetry": 0.06, "isotope": "2H", "quadrupole_coupling_size_MHz": 0.184, "highest_NQR_line_MHz": 0.141}, "H3": {"Vzz_1e21_V_per_m2": 3.92, "asymmetry": 0.12, "isotope": "2H", "quadrupole_coupling_size_MHz": 0.271, "highest_NQR_line_MHz": 0.211}, "H4": {"Vzz_1e21_V_per_m2": 2.71, "asymmetry": 0.05, "isotope": "2H", "quadrupole_coupling_size_MHz": 0.187, "highest_NQR_line_MHz": 0.143}, "H5": {"Vzz_1e21_V_per_m2": 2.8, "asymmetry": 0.04, "isotope": "2H", "quadrupole_coupling_size_MHz": 0.193, "highest_NQR_line_MHz": 0.147}, "H6": {"Vzz_1e21_V_per_m2": 2.58, "asymmetry": 0.04, "isotope": "2H", "quadrupole_coupling_size_MHz": 0.178, "highest_NQR_line_MHz": 0.136}, "H7": {"Vzz_1e21_V_per_m2": 2.62, "asymmetry": 0.07, "isotope": "2H", "quadrupole_coupling_size_MHz": 0.181, "highest_NQR_line_MHz": 0.139}, "O": {"Vzz_1e21_V_per_m2": -14.7, "asymmetry": 0.79, "isotope": "17O", "quadrupole_coupling_size_MHz": 9.08, "highest_NQR_line_MHz": 2.48}, "N": {"Vzz_1e21_V_per_m2": -2.42, "asymmetry": 0.88, "isotope": "14N", "quadrupole_coupling_size_MHz": 1.2, "highest_NQR_line_MHz": 1.16}, "Cl": {"Vzz_1e21_V_per_m2": 2.49, "asymmetry": 0.77, "Vzz_axis": "towards a neighbouring H", "isotope": "35Cl", "quadrupole_coupling_size_MHz": 4.91, "highest_NQR_line_MHz": 2.69}}}, "ground_state": {"method": "r²SCAN+rVV10", "program": "dft", "energy_above_hull_meV_per_atom": 106, "magnetic_order": "none"}, "notes_on_the_results": {"notes": ["By Löwdin's projections, Cl's p orbital along the axis of Vzz holds 1.85 electrons, and the two across it 1.93 each on average. These counts move charge from anions to cations, so they compare only between sites with like neighbours, and to about 0.03 electron. In our tests an imbalance of under 0.2 electron followed the gradient poorly.", "Where the asymmetry is near 1, Vzz's sign and axis say little."]}, "run_times": {"this_property": ["r²SCAN+rVV10 single point with electric field gradients (46 atoms, 96 k-points): 19 s on 16 vCPUs (Intel Xeon).", "r²SCAN+rVV10 single point (46 atoms, 96 k-points): 26 s on 16 vCPUs (Intel Xeon).", "Together these used 12 vCPU-minutes."]}}